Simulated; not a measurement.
{"formula": "Li2CaUSe4", "space_group": "P2/m", "property": "orbital make-up of the electronic states", "method": {"name": "r²SCAN, with Löwdin's projections of the states", "program": "our DFT code", "known_error": "In our tests on 61 crystals, our DFT code and VASP agreed within 0.05 eV on a centre and 1 point on a share nine times in ten, but another choice of orbitals often changes a share by 10 to 60% of itself, and typically moves a centre by 0.1 eV, or by 0.3 for an early metal's d and 0.7 for a metal's p."}, "notes": ["Our DFT code projects the states on free atoms' orbitals, made orthogonal by Löwdin's method, and our own script averages over energy, so counts and shares are approximate.", "A shell's centre is the mean energy of the middle 80% of its filled states, over all its element's atoms, and its marks are the means around their 10% and 90% points. Its count includes its share of the bonds, so a formally empty shell has one too.", "Energies are from the valence-band top, and states are counted down to −12 eV, or −17 for U 6d and Se 4p. A shell may have gaps between its marks, so its centre is a mean and needn't be a level. Weight in a distant band can pull a mark far out, and the centre too.", "In reality the 5f states of U are much changed by spin–orbit coupling and by correlation, which are left out, so their figures are only a rough guide.", "The shares of the highest filled and the lowest empty state are means over any states that are degenerate with them. Those within 0.3 eV can differ, since a flatter band nearby can outweigh that state.", "The rest of the states lies in shells that aren't named, such as most elements' outer s, or in no orbital, as between the atoms. Most metals' empty p shells aren't projected on, so their neighbours' counts and shares take in part of that weight.", "The empty d shell of Ca is projected on for the shares, and not for the counts.", "The d shells of Ca and U are wide enough to take in part of the neighbours' states, so their weight in the filled states can be too high.", "These states are calculated without spin–orbit coupling, which would split Se 4p.", "The remaining notes are on the crystal's structure and ground state.", "A partly filled 5f shell has several states in r²SCAN, and a calculation can end in one that is up to 0.1 eV per atom above the lowest, with another gap and another ranking of the magnetic orders.", "The ground state's moments on uranium are the spins alone, without the orbital moments that spin–orbit coupling brings. The real moments on uranium, and their order, may be quite different, or they may vanish.", "r²SCAN puts the filled 5f levels of uranium too high and the empty ones too low, so the real gap may be much wider than r²SCAN's.", "r²SCAN can choose the wrong magnetic order, or give one to a crystal that really has none."], "structure": {"cell": {"a": 6.86, "b": 4.152, "c": 7.112, "beta": 109.73}, "sites": [["Li", "1a", 0, 0, 0], ["Li", "1f", 0, 0.5, 0.5], ["Ca", "1e", 0.5, 0.5, 0], ["U", "1g", 0.5, 0, 0.5], ["Se", "2m", 0.2495, 0, 0.7374], ["Se", "2n", 0.2448, 0.5, 0.256]], "relaxed_in": "r²SCAN", "starting_structure": "a calculated one from the Alexandria database"}, "values": {"filled_shells": {"U 6d": {"electrons_per_atom": 2.4, "centre_eV": null, "lower_mark_eV": null, "upper_mark_eV": -2.1}, "U 5f": {"electrons_per_atom": 2.9, "centre_eV": -0.91, "lower_mark_eV": -2.4, "upper_mark_eV": -0.2}, "Se 4p": {"electrons_per_atom": 4.9, "centre_eV": -2.56, "lower_mark_eV": -3.8, "upper_mark_eV": -1.5}}, "shares_within_0.3_eV_of_the_valence_band_top_percent": {"U 5f": 82, "Se 4p": 13, "U 6d": 3, "Ca 3d": 1, "the rest": 1}, "shares_within_0.3_eV_of_the_conduction_band_bottom_percent": {"U 5f": 77, "Se 4p": 15, "Ca 3d": 4, "U 6d": 1, "the rest": 3}, "shares_of_the_highest_filled_state_percent": {"U 5f": 81, "Se 4p": 18, "the rest": 1}, "shares_of_the_lowest_empty_state_percent": {"U 5f": 82, "Se 4p": 8, "Ca 3d": 6, "the rest": 3}}, "ground_state": {"method": "r²SCAN", "program": "our DFT code", "energy_above_hull_meV_per_atom": 17, "magnetic_order": "antiferromagnetic"}, "notes_on_the_results": {"notes": ["Part of U 6d lies far down, among the s bands, which pull its lower mark down to −12.7 eV, and can pull its centre too, which comes out at −4.36 eV, so neither is given as a value."]}, "run_times": {"this_property": ["Our DFT code, r²SCAN single point with density of states, 2 runs (16 atoms, 105 k-points, 560-point k-mesh for the density of states, spin-polarised): 3.0 to 3.4 min each on 16 vCPUs (Intel Xeon).", "Our DFT code, r²SCAN single point with density of states, 2 runs (16 atoms, 240 k-points, 560-point k-mesh for the density of states, spin-polarised): 7.4 to 10 min each on 32 vCPUs (Intel Xeon).", "Together these used 11 vCPU-hours.", "Of these, the runs added for the analysis of the shells (methods run: r²SCAN) used 4.8 vCPU-hours.", "Of these, the runs added for the analysis of the band edges (methods run: r²SCAN) used 6.3 vCPU-hours.", "A calculation may also rest on runs that weren't added for it."]}}